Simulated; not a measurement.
{"material": "TaCr2", "space_group": "P6_3/mmc (194)", "method": "Plane-wave PAW DFT in our DFT code, on a perfect, fully ordered crystal, which may really be disordered, or stable only at another pressure or temperature. The main method, r²SCAN, relaxed it at 0 K within its space group, and searched its primitive cell for a lower electronic or magnetic state. Its Fermi surface is in r²SCAN, PBEsol, LAK (the meta-GGA of Lebeda, Aschebrock and Kümmel), HSE06 and r²SCAN with spin–orbit coupling, all from that structure and any moments, with no further search. Spin–orbit coupling is left out unless it's named. The interpolated bands were cut into sheets at a row of energies, for a thermal mean at 295 K, and Chambers's formula was summed over the electrons' semiclassical orbits on them, without magnetic breakdown. Except in any section on phonons, the scattering isn't calculated. Every state is assumed to have either the same mean free path λ or the same relaxation time, whose size then cancels from the weak-field Hall coefficient. In PBEsol and r²SCAN with spin–orbit coupling the sheets are the program's coarser ones, since the run with the usual ones failed. The Hall tensors for assumed scattering in PBEsol and r²SCAN with spin–orbit coupling, at 295 K, and any bands' parts of them, come instead from further runs, in which our own code summed the weak-field limit of Chambers's formula over the sheets' triangles, with no orbits. Those sheets were cut at the usual accuracy.", "definitions": "The Hall tensor R is that of E = (R B) × J, and is negative for electrons. Its mean is a third of its trace. The Hall density is 1/|eR|, from that mean, and counts the carriers only for a single round pocket. ρλ is the resistivity times an equal path, and its mean is that of the mean conductivity. The Hall mobility is the size of the mean R over the mean resistivity, so in an anisotropic metal it mixes directions. It's left out where the anisotropy is extreme, or puts it above the mobility for every choice of axes. The ballistic conductance is per area of the named plane. x lies along a, y in the plane of a and b, and z at right angles to both.", "tests": "Our tests, as shares of a Hall tensor's largest component (or of 0.5e-10 m³/C, if that is more), for assumed scattering: in the main method, finer meshes and sheets moved about 4,000 metals' tensors at 0 K by a median 0.3%, about one in 100 by over 10%, and the worst by 56%. Our own sum over the triangles stands in for the orbits where the usual sheets failed, where ρλ differs over tenfold between directions, or where the tensors at 0 and 295 K lie very far apart. In PBEsol, VASP with BoltzTraP2 repeated 131 cells of up to 8 atoms within a median 2.5% for equal paths and 5% for equal times, though a tenth were over about 20% off, and the worst 73%. The finer settings moved the mean transverse magnetoresistance at 100 T nm by a median 0.3% of itself and up to 20%, where it's over 0.001%. HSE06's k-mesh is twice as coarse as the others', and neither it nor the phonons' meshes were tested.", "lab_check": "Our Hall coefficients missed their lab check, which was fixed beforehand for equal paths. In 15 nonmagnetic compounds at room temperature, two of them silicides and none an aluminide, the main method's differed from the measured ones by a median 59%, with one sign wrong, and 5 of 14 elements' signs were wrong too. For equal times the compounds' differed by 57%, with no sign wrong. With the phonons' own scattering they differed by 39%, with no sign wrong, in the 14 that gave a value. Most of the measurements are of films or were read off figures, and three doubtful ones were left out. Other studies of three of our worst misses, which we looked for only afterwards, differ from those used by up to tenfold and lie nearer to ours, so these figures may overstate our errors up to twofold.", "doubts": ["Some of these results are doubtful; see the notes after them."], "with_the_phonons'_scattering": "Its phonons weren't calculated, so its stability is unchecked too.", "Hall_coefficient_at_295_K_for_assumed_scattering_1e-10_m3_C": {"r²SCAN": {"equal_mean_free_paths": {"field along a": -0.31, "field along c": 0.43, "mean": -0.063}, "equal_relaxation_times": {"field along a": 0.214, "field along c": 4.94, "mean": 1.79}}, "PBEsol": {"equal_mean_free_paths": {"field along a": -0.373, "field along c": 0.762, "mean": 0.005}, "equal_relaxation_times": {"field along a": 0.42, "field along c": 5.27, "mean": 2.04}}, "LAK": {"equal_mean_free_paths": {"field along a": -0.357, "field along c": 0.077, "mean": -0.213}, "equal_relaxation_times": {"field along a": 0.071, "field along c": 4.59, "mean": 1.58}}, "HSE06": {"equal_mean_free_paths": {"field along a": 0.016, "field along c": -0.081, "mean": -0.016}, "equal_relaxation_times": {"field along a": 0.287, "field along c": 4.32, "mean": 1.63}}, "r²SCAN with spin–orbit coupling": {"equal_mean_free_paths": {"field along a": -0.474, "field along c": 1.27, "mean": 0.108}, "equal_relaxation_times": {"field along a": 0.204, "field along c": 5.11, "mean": 1.84}}}, "its_mean_for_equal_paths": {"sign": "The methods disagree on its sign.", "range_across_methods_1e-10_m3_C": 0.321, "as_percent_of_their_mean_size": 400.0, "equal_times_give_the_opposite_sign_in": ["r²SCAN", "LAK"]}, "by_band_in_r²SCAN_for_equal_paths": {"about": "The bands near the Fermi level, upwards in energy, but for those with next to no part. Two that a screw axis sticks together on a face of the zone count as one.", "bands": [{"percent_of_the_conductivity": 7.0, "part_of_the_mean_Hall_coefficient_1e-10_m3_C": 0.669}, {"percent_of_the_conductivity": 36.8, "part_of_the_mean_Hall_coefficient_1e-10_m3_C": 1.43}, {"percent_of_the_conductivity": 54.8, "part_of_the_mean_Hall_coefficient_1e-10_m3_C": -1.67}, {"percent_of_the_conductivity": 1.5, "part_of_the_mean_Hall_coefficient_1e-10_m3_C": -0.488}]}, "magnetoresistance": {"about": "The rise of the resistivity in a field, in % and to no finer than 0.001, for equal paths. It depends only on the field times the path. A mean is over fields and currents along x, y and z. These values have no lab check.", "transverse_mean": {"r²SCAN": {"100 T nm": 1.2, "1000 T nm": 29.0}, "PBEsol": {"100 T nm": 1.2, "1000 T nm": 30.0}, "LAK": {"100 T nm": 1.2, "1000 T nm": 27.0}, "HSE06": {"100 T nm": 1.1, "1000 T nm": 27.0}, "r²SCAN with spin–orbit coupling": {"100 T nm": 1.2, "1000 T nm": 30.0}}, "longitudinal_mean": {"r²SCAN": {"100 T nm": 0.38, "1000 T nm": 7.0}, "PBEsol": {"100 T nm": 0.41, "1000 T nm": 7.7}, "LAK": {"100 T nm": 0.34, "1000 T nm": 6.5}, "HSE06": {"100 T nm": 0.28, "1000 T nm": 6.0}, "r²SCAN with spin–orbit coupling": {"100 T nm": 0.21, "1000 T nm": 5.3}}, "in_r²SCAN_at_100_T_nm": {"field along x": {"current along x": 0.5, "current along y": 1.1, "current along z": 1.6}, "field along y": {"current along x": 1.1, "current along y": 0.49, "current along z": 1.6}, "field along z": {"current along x": 0.95, "current along y": 0.95, "current along z": 0.14}}}, "Fermi_surface": {"r²SCAN": {"rho_lambda_1e-16_ohm_m2": {"along a": 15.5, "along c": 10.5, "mean": 13.3}, "mean_speed_1e5_m_s": 2.83, "ballistic_conductance_1e15_S_m2": {"(0001)": 0.657, "(10-10)": 0.504, "(11-20)": 0.521, "(10-11)": 0.541}}, "PBEsol": {"rho_lambda_1e-16_ohm_m2": {"along a": 15.8, "along c": 10.5, "mean": 13.5}, "mean_speed_1e5_m_s": 2.52, "ballistic_conductance_1e15_S_m2": {"(0001)": 0.651, "(10-10)": 0.497, "(11-20)": 0.513, "(10-11)": 0.533}}, "LAK": {"rho_lambda_1e-16_ohm_m2": {"along a": 15.4, "along c": 10.4, "mean": 13.3}, "mean_speed_1e5_m_s": 3.04, "ballistic_conductance_1e15_S_m2": {"(0001)": 0.659, "(10-10)": 0.507, "(11-20)": 0.524, "(10-11)": 0.543}}, "HSE06": {"rho_lambda_1e-16_ohm_m2": {"along a": 14.8, "along c": 10.8, "mean": 13.2}, "mean_speed_1e5_m_s": 4.03, "ballistic_conductance_1e15_S_m2": {"(0001)": 0.65, "(10-10)": 0.526, "(11-20)": 0.538, "(10-11)": 0.552}}, "r²SCAN with spin–orbit coupling": {"rho_lambda_1e-16_ohm_m2": {"along a": 15.8, "along c": 10.9, "mean": 13.7}, "mean_speed_1e5_m_s": 2.67, "ballistic_conductance_1e15_S_m2": {"(0001)": 0.631, "(10-10)": 0.493, "(11-20)": 0.512, "(10-11)": 0.525}}}, "at_0_K": {"Hall_coefficient_1e-10_m3_C": {"r²SCAN": {"equal_mean_free_paths": {"field along a": -0.049, "field along c": -0.688, "mean": -0.262}, "equal_relaxation_times": {"field along a": 0.261, "field along c": 4.88, "mean": 1.8}}}, "largest_change_of_a_component_with_finer_meshes_and_sheets_in_r²SCAN": {"equal_mean_free_paths": {"1e-10_m3_C": 0.003, "percent_of_the_largest_component": 0.4}, "equal_relaxation_times": {"1e-10_m3_C": 0.004, "percent_of_the_largest_component": 0.1}}}, "copper_calculated_likewise": {"Hall_coefficient_at_295_K_1e-10_m3_C": {"with_the_phonons'_scattering": {"r²SCAN": -0.399, "PBEsol": -0.389, "RPBE": -0.477}, "equal_mean_free_paths": {"r²SCAN": -0.357, "PBEsol": -0.358, "LAK": -0.35, "HSE06": -0.375}, "equal_relaxation_times": {"r²SCAN": -0.452, "PBEsol": -0.453, "LAK": -0.444, "HSE06": -0.472}}, "transverse_magnetoresistance_at_100_T_nm_percent": {"r²SCAN": 0.027, "PBEsol": 0.027, "LAK": 0.027, "HSE06": 0.028}}, "structure_in_r²SCAN": {"conventional_cell": {"lengths_A": [4.8693, 4.8693, 7.9913], "angles_deg": [90.0, 90.0, 120.0]}, "primitive_vectors_A": [[4.8693, 0.0, 0.0], [-2.4347, 4.217, 0.0], [0.0, 0.0, 7.9913]], "fractional_sites": [["Ta", 0.3333, 0.6667, 0.06], ["Ta", 0.6667, 0.3333, 0.56], ["Ta", 0.6667, 0.3333, 0.94], ["Ta", 0.3333, 0.6667, 0.44], ["Cr", 0.0, 0.0, 0.0], ["Cr", 0.0, 0.0, 0.5], ["Cr", 0.8303, 0.6606, 0.25], ["Cr", 0.3394, 0.1697, 0.25], ["Cr", 0.8303, 0.1697, 0.25], ["Cr", 0.1697, 0.3394, 0.75], ["Cr", 0.6606, 0.8303, 0.75], ["Cr", 0.1697, 0.8303, 0.75]]}, "notes_on_the_results": {"doubts": ["In HSE06 the program warned of a possible lower state, with a gap or unpaired spins, though true metals can get that warning too. None was searched for.", "The mean Hall coefficient's sign depends on the scattering: r²SCAN's for equal paths is the opposite of that for equal times, and so may be wrong.", "In r²SCAN its bands' parts of the mean Hall coefficient for equal paths nearly cancel, so unequal scattering could change even its sign."]}, "run_times": ["r²SCAN relaxation of the crystal, with a search for lower electronic states, in our DFT code (12 atoms): 93 s on 32 vCPUs (AMD EPYC).", "r²SCAN Fermi sheets at 295 K, with their orbits in a magnetic field, in our DFT code (12 atoms): 489 s on 16 vCPUs (Intel Xeon).", "r²SCAN Fermi sheets at 0 K, with their orbits in a magnetic field, in our DFT code, 2 runs (12 atoms): 27 to 56 s each on 16 vCPUs (AMD EPYC, Intel Xeon).", "PBEsol Fermi sheets at 295 K, with their orbits in a magnetic field, in our DFT code, in which at least one calculation stopped for want of memory: 154 s on 16 vCPUs (Intel Xeon).", "PBEsol Fermi sheets at 295 K, with their orbits in a magnetic field, in our DFT code (12 atoms): 17 s on 16 vCPUs (AMD EPYC 9R45).", "LAK Fermi sheets at 295 K, with their orbits in a magnetic field, in our DFT code (12 atoms): 182 s on 16 vCPUs (Intel Xeon).", "HSE06 Fermi sheets at 295 K, with their orbits in a magnetic field, in our DFT code (12 atoms): 226 s on 16 vCPUs (AMD EPYC).", "r²SCAN with spin–orbit coupling Fermi sheets at 295 K, with their orbits in a magnetic field, in our DFT code, in which at least one calculation stopped for want of memory: 340 s on 16 vCPUs (AMD EPYC).", "r²SCAN with spin–orbit coupling Fermi sheets at 295 K, with their orbits in a magnetic field, in our DFT code (12 atoms): 86 s on 16 vCPUs (Intel Xeon).", "PBEsol Fermi sheets at 295 K, for the sum over their triangles, in our DFT code (12 atoms): 181 s on 16 vCPUs (AMD EPYC).", "r²SCAN with spin–orbit coupling Fermi sheets at 295 K, for the sum over their triangles, in our DFT code (12 atoms): 797 s on 16 vCPUs (AMD EPYC 9755)."]}